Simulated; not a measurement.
{"formula": "Li4VI6F", "space_group": "Cm", "property": "refractive index and optical absorption", "method": {"name": "r²SCAN+U+rVV10 by independent particles, moved to HSE06's gap, without excitons, local fields, phonons or spin–orbit coupling", "program": "dft", "known_error": "We have no test on magnets, and in our tests on 54 other crystals with direct gaps over 1.2 eV, it missed the refractive index measured below the gap by 3% on average."}, "notes": ["In a magnet one shift for all transitions is crude, and those within an ion's own shell, which colour many such crystals, are missing. If p, d or f levels of I form a band edge, spin–orbit coupling mixes them, which can brighten a weak or forbidden transition, though not one that parity forbids, and can shrink the spread between polarisations.", "HSE06 can hold up moments and open a false gap in a compound that is really a metal, as many with one d electron or a mixed valence are.", "The onsets share the error of HSE06's gap. In our tests on 44 magnetic insulators of 3d metals, HSE06 missed the measured gap, mostly an edge of absorption, by 0.7 eV on average, and was usually too wide.", "The remaining notes are on the crystal's structure and ground state.", "In our tests on five chlorides and bromides, the gap in r²SCAN with a U was up to 1.5 eV too narrow. We have tested no fluoride, whose gap may be several eV too narrow.", "With spin–orbit coupling a gap in r²SCAN+U+rVV10 is usually too narrow, so it needn't be nearer the real one than the gap without.", "r²SCAN+U+rVV10 can choose the wrong magnetic order, or give one to a crystal that really has none.", "With a U, an order of the d orbitals can distort a crystal far more than it really does."], "caution": "Some of these results are doubtful; see the notes after them.", "values": {"refractive_index_at_long_wavelengths": 2.06, "electronic_permittivity": 4.24, "refractive_index_at_589_nm": 2.41, "refractive_index_at_589_nm_by_polarisation": {"at 9° from c": 2.25, "at 11° from b": 2.38, "nearly perpendicular to the bc plane": 2.61}, "birefringence_at_long_wavelengths": 0.04, "birefringence_at_589_nm": 0.36, "abbe_number": null, "onset_of_direct_absorption_at_1_per_μm_eV": 1.97, "onset_above_band_gap_eV": 0.04, "onset_of_direct_absorption_at_10_per_μm_eV": 3.27, "direct_absorption_at_589_nm_per_μm": 7.3, "efficiency_of_an_ideal_solar_cell_0.5_μm_thick_by_direct_absorption_percent": 22.4}, "structure": {"cell": {"a": 13.402, "b": 8.089, "c": 7.874, "beta": 124.89}, "sites": [["Li", "2a", 0, 0, 0], ["Li", "2a", 0.1813, 0, 0.9131], ["Li", "4b", 0.2596, 0.1831, 0.3144], ["V", "2a", 0.4362, 0, 0.9144], ["I", "2a", 0.1923, 0, 0.5676], ["I", "2a", 0.6693, 0, 0.2676], ["I", "4b", 0.3767, 0.2485, 0.0899], ["I", "4b", 0.4852, 0.2408, 0.7181], ["F", "2a", 0.1743, 0, 0.1421]], "relaxed_in": "r²SCAN+U+rVV10 (U = 1 eV on V)", "starting_structure": "a calculated one, made by putting other elements into a structure from the Materials Project or the Crystallography Open Database and relaxing it with the learned potential PET-OMat"}, "ground_state": {"method": "r²SCAN+U+rVV10", "program": "dft", "energy_above_hull_meV_per_atom": 69, "magnetic_order": "antiferromagnetic", "kind_of_order_is_decided_in_this_method": false}, "notes_on_the_results": {"notes": ["Every transition is moved up by 0.88 eV, which makes the least direct gap 1.94 eV, as in HSE06. That is also its band gap.", "The transition across r²SCAN+U+rVV10's least direct gap is weak: its Kane energy 2|p|²/m is 0.11 eV, as a mean over polarisations. That is summed over the 2 transitions within about 0.03 eV of the lowest. The first transition at that point whose mean Kane energy is 1 eV or more lies 2.56 eV higher.", "Some polarisation reaches 1 per μm at 1.95 eV, and at 2.07 eV all of them do, a spread of 0.12 eV. The first polarisation lies at 21° from a and the last nearly perpendicular to the ab plane, 72° apart.", "Up to 9 eV, the mean ε₂, smoothed by 0.1 eV, has peaks of 1.4 at 2.2 eV, 2.7 at 3.6 eV and 3.2 at 4.7 eV.", "Light of 589 nm lies above the direct gap, so the index there is the real part of a complex one, which we haven't tested and which can change fast with the wavelength. The mean index doesn't rise from 656 nm to 486, where it is 2.28 and 2.05, so it has no Abbe number.", "Sunlight (AM1.5G) offers 16.0 mA/cm² above the band gap of 1.94 eV, of which a film 500 nm thick on a mirror, with no reflection at its front, absorbs 14.9. With only the radiative loss of a perfect absorber with that gap, a film's efficiency would be 22.4%.", "Spin–orbit coupling, which is left out, narrows the band gap by an estimated 0.21 eV, and may move the onsets by as much. The absorption at 589 nm could then be much stronger.", "The remaining notes are on the crystal's structure and ground state.", "The crystal's relaxation began in space group F-43m with 12 atoms in the primitive cell, and didn't keep that symmetry.", "The magnetic order is undecided, since the lowest states are too close to rank with confidence. The spins lie 7.8 Å or more apart and hardly couple, so they would be paramagnetic at all but the lowest temperatures.", "The gap depends on the order: in r²SCAN+U+rVV10 and on the same k-points, another state, with a net moment of 2.0 μB per formula unit, has a gap that is 0.06 eV narrower.", "The ground state's band edges weren't searched for again with spin–orbit coupling, so its gap with that may be too wide."]}, "run_times": {"this_property": ["HSE06 single point with band energies (24 atoms, 12 k-points, bands at 8 k-points, spin-polarised): 3.7 min on 32 vCPUs (Intel Xeon).", "r²SCAN+U+rVV10 single point with independent-particle optics (24 atoms, 64 k-points, 267 bands, k·p interpolation between the k-points, spin-polarised): 7.8 min on 16 vCPUs (Intel Xeon).", "r²SCAN+U+rVV10 single point with independent-particle optics (24 atoms, 64 k-points, 1 k-point for the optics, 48 empty bands, spin-polarised): 3.6 min on 16 vCPUs (Intel Xeon).", "Together these used 5.0 vCPU-hours."]}}